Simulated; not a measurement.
{"formula": "CeTh3S8", "space_group": "I4/mmm", "property": "electric field gradients and quadrupole couplings", "method": {"name": "r²SCAN", "program": "dft", "known_error": "In our tests on 74 crystals, 83 quadrupole couplings of various elements lay typically 10% from the measured ones, and within 25% four times in five, though small ones can be far off."}, "notes": ["The gradients are for atoms at rest. Vzz is the tensor's principal value of largest size. A coupling is the size of eQVzz/h, for the isotope's tabulated quadrupole moment Q (Stone, IAEA, INDC(NDS)-0833, 2021). A site's number counts its element's sites in the structure's order.", "Spin–orbit coupling is left out, which can move the gradients at and beside Ce and Th. In our tests it moved some heavy elements' by next to nothing, and Bi's in Bi₂Se₃ by over half.", "We haven't compared a gradient at Th1 and Th2 with measurement, so the known error doesn't cover it.", "The remaining notes are on the crystal's structure and ground state.", "r²SCAN leaves the 4f electron of trivalent Ce at the Fermi level, which can make an insulator a metal. A partly filled 4f shell has several states in r²SCAN, and a calculation can end in one that is up to 0.1 eV per atom above the lowest."], "caution": "The crystal's structure or ground state is in some doubt; see the notes after the results.", "structure": {"cell": {"a": 6.653, "c": 13.304}, "sites": [["Ce", "2a", 0, 0, 0], ["Th", "2b", 0, 0, 0.5], ["Th", "4d", 0, 0.5, 0.25], ["S", "16m", 0.2485, 0.2485, 0.1243]], "relaxed_in": "r²SCAN", "starting_structure": "a calculated one from the Alexandria database"}, "values": {"sites": {"Ce": {"Vzz_1e21_V_per_m2": -0.087, "asymmetry": 0.0}, "Th1": {"Vzz_1e21_V_per_m2": 1.7, "asymmetry": 0.0, "isotope": "229Th", "quadrupole_coupling_size_MHz": 128, "highest_NQR_line_MHz": 38.4}, "Th2": {"Vzz_1e21_V_per_m2": -0.69, "asymmetry": 0.0, "isotope": "229Th", "quadrupole_coupling_size_MHz": 51.9, "highest_NQR_line_MHz": 15.6}, "S": {"Vzz_1e21_V_per_m2": 1.31, "asymmetry": 0.12, "Vzz_axis": "towards a neighbouring Ce", "isotope": "33S", "quadrupole_coupling_size_MHz": 2.19, "highest_NQR_line_MHz": 1.1}}}, "ground_state": {"method": "r²SCAN", "program": "dft", "energy_above_hull_meV_per_atom": 15, "magnetic_order": "none"}, "notes_on_the_results": {"notes": ["Among the atoms of S, Vzz lies along 4 different directions.", "By Löwdin's projections, S's p orbital along the axis of Vzz holds 1.53 electrons, and the two across it 1.55 each on average. These counts move charge from anions to cations, so they compare only between sites with like neighbours, and to about 0.03 electron. In our tests an imbalance of under 0.2 electron followed the gradient poorly.", "The remaining notes are on the crystal's structure and ground state.", "At its size, the gap in r²SCAN is typically 20 to 40% too narrow, by our tests, and can be under half the real one.", "Its Ce comes out tetravalent, with no moment, which is doubtful in a compound without N, O, F or Cl: in our tests Ce was trivalent in all 30 such compounds that had a gap and a measured structure, though most of their formulas ask for that. So the real crystal, if it exists, may have moments on Ce, and then a narrower gap or none, whatever the method's usual error."]}, "run_times": {"this_property": ["r²SCAN single point with electric field gradients (12 atoms, 147 k-points): 35 s on 4 vCPUs (Intel Xeon).", "r²SCAN single point (12 atoms, 147 k-points): 49 s on 4 vCPUs (Intel Xeon).", "Together these used 5.6 vCPU-minutes."]}}